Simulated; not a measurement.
{"formula": "Cs3Sc3ZrTe8", "space_group": "R-3m", "property": "electric field gradients and quadrupole couplings", "method": {"name": "r²SCAN+rVV10", "program": "dft", "known_error": "In our tests on 74 crystals, 83 quadrupole couplings of various elements lay typically 10% from the measured ones, and within 25% four times in five, though small ones can be far off."}, "notes": ["The gradients are for atoms at rest. Vzz is the tensor's principal value of largest size. A coupling is the size of eQVzz/h, for the isotope's tabulated quadrupole moment Q (Stone, IAEA, INDC(NDS)-0833, 2021). A site's number counts its element's sites in the structure's order.", "Spin–orbit coupling is left out, which can move the gradients at and beside Te. In our tests it moved some heavy elements' by next to nothing, and Bi's in Bi₂Se₃ by over half.", "The remaining notes are on the crystal's structure and ground state.", "Without spin–orbit coupling, a narrow gap in r²SCAN+rVV10 of a compound of Sb, Te, Hg or Tl can be too wide as well as too narrow.", "With spin–orbit coupling a gap in r²SCAN+rVV10 is usually too narrow, so it needn't be nearer the real one than the gap without."], "caution": "Some of these results are doubtful; see the notes after them.", "structure": {"cell": {"a": 8.436, "c": 26.941}, "sites": [["Cs", "9d", 0.5, 0, 0.5], ["Sc", "9e", 0.5, 0, 0], ["Zr", "3a", 0, 0, 0], ["Te", "6c", 0, 0, 0.2728], ["Te", "18h", 0.1664, 0.8336, 0.6055]], "relaxed_in": "r²SCAN+rVV10", "starting_structure": "a calculated one from the Alexandria database"}, "values": {"sites": {"Cs": {"Vzz_1e21_V_per_m2": -11.6, "asymmetry": 0.59, "isotope": "133Cs", "quadrupole_coupling_size_MHz": 0.961, "highest_NQR_line_MHz": 0.198}, "Sc": {"Vzz_1e21_V_per_m2": 0.59, "asymmetry": 0.9, "Vzz_axis": "at right angles to c", "isotope": "45Sc", "quadrupole_coupling_size_MHz": 3.12, "highest_NQR_line_MHz": 0.609}, "Zr": {"Vzz_1e21_V_per_m2": -0.67, "asymmetry": 0.0, "isotope": "91Zr", "quadrupole_coupling_size_MHz": 2.87, "highest_NQR_line_MHz": 0.861}, "Te1": {"Vzz_1e21_V_per_m2": -0.96, "asymmetry": 0.0}, "Te2": {"Vzz_1e21_V_per_m2": 4.03, "asymmetry": 0.53}}}, "ground_state": {"method": "r²SCAN+rVV10", "program": "dft", "energy_above_hull_meV_per_atom": 2, "magnetic_order": "none"}, "notes_on_the_results": {"notes": ["Where the asymmetry is near 1, Vzz's sign and axis say little."]}, "run_times": {"this_property": ["r²SCAN+rVV10 single point with electric field gradients (15 atoms, 108 k-points): 14 s on 16 vCPUs (Intel Xeon)."]}}